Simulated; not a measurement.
{"material": "amorphous B₆₃Ca₃₇ oxynitride with 24% N", "nominal_atomic_percent": {"B": 28.98, "Ca": 17.02, "N": 12.96, "O": 41.04}, "how_its_cells_were_made": "The learned potential PET-MAD-S 1.6 cooled 6 melts of about 100 atoms (starting temperature 2500 to 3100 K) at 68 to 86 K/ps, with its pressure corrected to DFT's, to 45% of their starting temperature, and then to 300 K in a few ps. VASP, in r²SCAN+rVV10 without spin, then relaxed each glass's atoms and volume at 0 K. Springs kept the hot anions from pairing. So fast a quench leaves more disorder than a real glass has, and the composition may really crystallise or unmix.", "caution": "Some of these results are doubtful; see the notes after them.", "cells": 6, "density": {"method": "The volume that VASP's r²SCAN+rVV10 gave after the learned potential's quench.", "known_error": "It was 4% from the measured density (root mean square) in 45 oxide glasses and dense films.", "g_per_cm3": 2.57}, "thermal_conductivity": {"method": "Calculated by the harmonic theory of Allen and Feldman, in r²SCAN+rVV10 without spin, by our plane-wave PAW DFT code. That relaxed each cell's atoms again at its volume, to 0.003 eV/Å, and found its force constants by perturbation theory, at 500 eV and Γ. They were interpolated to 4×4×4 wavevectors, with the long-ranged forces of the Born charges. A mode's diffusivity sums its couplings to the others by the heat flux, and we gave that sum's delta function a Gaussian's standard deviation of 1.5 to 1.6 meV, which is four spacings of the lower half of the modes. The modes have Bose–Einstein statistics, and the structure is frozen at every temperature. Anharmonicity, the long free paths of sound waves, any electrons' heat and a film's interfaces are left out.", "known_error": "It usually reads low, and it failed its check on films. For about 55 bulk oxide glasses at room temperature, it gave a median 0.8 of the measured value, and 0.65 to 1.1 for eight in ten. About a quarter of those were measured as diffusivities, which we multiplied by our own heat capacities. For 19 oxide and nitride films the median was 0.8 too, but that range was 0.5 to 1.6, and it predicted the changes between one laboratory's films no better than assuming none. In–Zn and In–Ga–Zn oxides read 0.45 to 0.75, and no oxide of Hf or Zr could be checked. Other temperatures are nearly unchecked, and the cold values can be much lower still, as Si₃N₄'s was at 100 K.", "numerical_tests": "In tests on three to fourteen oxide cells each, other k-points, a higher cutoff or HSE06 moved the value at 300 K by under 2%. Twice the atoms moved Al₂O₃'s by 2%, and SiO₂'s by −1 ± 8%. VASP's force constants, with our own sum, agreed within 3% in two cells.", "cautions": ["Some of these results are doubtful; see the notes after them."], "at_300_k_w_per_m_k": 0.725, "its_standard_error_over_the_cells": 0.01, "by_cell_at_300_k_w_per_m_k": {"1": 0.744, "2": 0.762, "3": 0.686, "4": 0.7, "5": 0.75, "6": 0.706}, "thermal_diffusivity_at_300_k_mm2_per_s": 0.348, "by_temperature_w_per_m_k": {"100 K": 0.426, "150 K": 0.556, "200 K": 0.634, "250 K": 0.686, "300 K": 0.725, "400 K": 0.779, "500 K": 0.817, "600 K": 0.843}, "notes_on_the_results": {"cautions": ["In cells 1, 4 and 5, some interpolated modes away from Γ are imaginary, and are left out."]}}, "minimum_thermal_conductivity": {"method": "Cahill and Pohl's formula, for comparison, with the speeds of sound from Voigt's averages of VASP's r²SCAN+rVV10 elastic constants. For those a learned potential proposed how the ions follow a strain.", "known_error": "For about 75 oxides and nitrides, the value at 300 K was a median 1.0 times the measured one, and 0.7 to 1.6 for eight in ten. Such cells' Young's moduli average about a fifth under the measured ones, so the speeds are probably a tenth low.", "longitudinal_and_transverse_speeds_km_per_s": [5.97, 2.98], "at_300_k_w_per_m_k": 1.1, "at_high_temperature_w_per_m_k": 1.3}, "thermodynamics": {"method": "Our harmonic sums over the same r²SCAN+rVV10 modes of our DFT code, at constant volume.", "known_error": "They weren't checked against measurements. They leave out anharmonicity, expansion, the glass transition and the configurational entropy.", "heat_capacity_j_per_g_k": {"100 K": 0.327, "150 K": 0.489, "200 K": 0.617, "250 K": 0.722, "300 K": 0.81, "400 K": 0.948, "500 K": 1.05, "600 K": 1.12}, "vibrational_entropy_at_300_k_j_per_k_and_mole_of_atoms": 15.1, "zero_point_energy_mev_per_atom": 108.0}, "vibrations": {"method": "Our sums over the same harmonic r²SCAN+rVV10 modes and Allen–Feldman diffusivities of our DFT code, with the cells pooled. A participation ratio is 1 where all atoms share a mode's energy equally.", "known_error": "They weren't checked against measurements. In four cells of various glasses, VASP's wavenumbers agreed within about 5 cm⁻¹ (root mean square). So small a cell describes the lowest band poorly, and overstates a localised mode's participation ratio.", "columns": ["per cent of the modes", "their mean diffusivity in mm²/s", "per cent of the conductivity at 300 K", "their mean participation ratio at Γ", "per cent of the infrared intensity at Γ, by the Born charges of every cell"], "by_wavenumber_per_cm": {"0 to 200": [21.3, 0.573, 57.0, 0.35, 2.9], "200 to 400": [24.8, 0.326, 33.6, 0.31, 11.5], "400 to 600": [12.6, 0.117, 4.5, 0.22, 3.6], "600 to 800": [15.1, 0.089, 2.8, 0.19, 6.4], "800 to 1000": [6.6, 0.103, 0.9, 0.16, 6.3], "1000 to 1200": [6.5, 0.111, 0.5, 0.13, 22.1], "1200 to 1400": [8.1, 0.155, 0.5, 0.11, 29.5], "1400 to 1600": [4.4, 0.226, 0.2, 0.09, 13.9], "1600 to 1800": [0.1, 0.033, 0.0, 0.02, 0.7], "1800 to 2000": [0.6, 0.052, 0.0, 0.02, 2.7], "2000 to 2200": [0.1, 0.018, 0.0, 0.02, 0.3]}}, "dielectric_response": {"method": "Perturbation theory in r²SCAN+rVV10 by our DFT code, on a shifted 2×2×2 mesh, with the ions' part from the harmonic modes at Γ. One soft mode can dominate that part in a cell, so these are medians over every cell.", "known_error": "These weren't themselves checked against measurements. In 356 oxide cells both constants were a median 2% above those of a method in VASP, whose static constant erred by about 25% against measured oxides. That one was 1.6 to 1.8 times too high for five of nine films with much La or Zr, and only 0.4 to 0.6 of the four highest measured constants, those of Nb₂O₅, SrTa₂O₆, LaLuO₃ and a bismuth borate.", "electronic_dielectric_constant": 2.96, "static_dielectric_constant": 9.23, "mean_born_charges_e": {"B": 2.03, "Ca": 2.38, "N": -2.04, "O": -1.78}}, "notes_on_the_results": {"caution": ["In these cells, as last relaxed in r²SCAN+rVV10 by our DFT code, boron has only two neighbours within 2 Å at 12 of 174 sites. The learned potential's fast quench often leaves such atoms, which a real glass needn't have. In r²SCAN+rVV10, cells with them typically have a harmonic mode at 1,800 to 2,100 cm⁻¹, which cells without them lack."]}, "run_times": ["r²SCAN+rVV10 relaxation, perturbation theory with a field and Allen–Feldman sums in our DFT code, 6 runs (100 atoms): 352 to 484 s each on 16 vCPUs (AMD EPYC)."]}